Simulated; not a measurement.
{"formula": "Zr3Fe2Si4", "space_group": "C2/m", "property": "Bader charges", "method": {"name": "r²SCAN, with Bader's analysis of the density", "program": "our DFT code", "known_error": "In our tests on over 100 crystals, our DFT code's and VASP's mean charges of an element differed by 0.01 e in the median, and by about 0.3 e at most, in perchlorates, where our DFT code's match a calculation with all the electrons."}, "notes": ["Sites are numbered by element in the order of the structure's list, and are given only where an element's atoms differ by 0.05 e or more.", "A Bader charge is not an oxidation state: in a salt it's usually smaller, and in an alloy it also counts how the atoms share the space.", "Our own script averages the atoms' charges, and gives any maximum of the density on a bond between two like atoms of a non-metal or metalloid to those atoms.", "Electrons between the atoms, as in an electride, count as an atom's unless the density has a maximum there.", "The remaining notes are on the crystal's structure and ground state.", "r²SCAN puts the magnetic metals Cr, Fe and Co too low in energy beside many of their compounds, so one that has been made can seem unstable, most of all where that element is among its competing phases.", "r²SCAN can give a metal moments that are too large, or that the real one lacks, and can choose the wrong order."], "caution": "The crystal's structure or ground state is in some doubt; see the notes after the results.", "values": {"mean_charges_e": {"Zr": 1.52, "Fe": -0.53, "Si": -0.88}, "charges_of_unlike_sites_e": {"Si1": -0.74, "Si2": -1.01}, "mean_basin_volumes_Å3": {"Zr": 14.0, "Fe": 13.6, "Si": 17.8}}, "structure": {"cell": {"a": 9.853, "b": 3.949, "c": 7.617, "beta": 108.64}, "sites": [["Zr", "2a", 0, 0, 0], ["Zr", "4i", 0.3712, 0, 0.3068], ["Fe", "4i", 0.3167, 0, 0.6438], ["Si", "4i", 0.0913, 0, 0.4076], ["Si", "4i", 0.2838, 0, 0.9265]], "relaxed_in": "r²SCAN", "starting_structure": "a calculated one from the Alexandria database"}, "ground_state": {"method": "r²SCAN", "program": "our DFT code", "energy_above_hull_meV_per_atom": 44, "magnetic_order": "antiferromagnetic"}, "notes_on_the_results": {"notes": ["The remaining notes are on the crystal's structure and ground state.", "In its magnetic order, a distortion strains the crystal by up to 0.2% and shifts atoms by up to 0.02 Å, which is averaged out in the structure that is given."]}, "run_times": {"this_property": ["Our DFT code, r²SCAN single point with Bader charges (18 atoms, 400 k-points, spin-polarised): 2.7 min on 16 vCPUs (AMD EPYC)."]}}